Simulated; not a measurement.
{"film": "amorphous InGaZnO₄", "defect": "an oxygen vacancy", "method": "Plane-wave PAW DFT in VASP 6.6.1, with the potentials In_d, Ga_d_GW, Zn, O and H, at 450 eV, in a periodic amorphous cell of about 72 metal atoms, made self-consistent at the one k-point (¼, ¼, ¼). Each run begins with a rough one in PBEsol, which in a charged cell gives a BRMIX warning, as it starts from neutral atoms. Every run is a single point at a structure that r²SCAN relaxed in our DFT code, in a cell that a learned potential had quenched. A defect's structure is a minimum from a search about one site. It needn't be the lowest there, nor its charge the stable one. The cell has one defect for about 100 O, and a uniform background cancels any charge. Its O are matched to the perfect film's by the least movement, which also names any vacant site, and a distance from the defect is from the nearest of that site and its H. r²SCAN and LAK are meta-GGAs, and HSE06 is a screened hybrid. A shift is a core electron's binding energy, as XPS sees it, less its element's mean in the perfect cell. An initial-state shift has no hole, and is that of the depth of r²SCAN's 1s level, for the metals too. A shift with the hole comes from the cost in total energy of taking an electron from one atom's O 1s, In 3d, Ga 2p or Zn 2p shell and out of the cell, while the valence electrons relax, without spin, and the atoms and the other core electrons are held. That cost less the 1s level's depth is set against its mean over eight O, or two atoms of that metal, drawn at random from the perfect cell, and the difference is added to the initial-state shift. A defect's cell is aligned with the perfect one on the levels of the half of the atoms that lie furthest from the defect. The atoms described are any hydroxyl's O, the nearest metal to any H on metal and, where electrons are trapped, the nearby metal or pair of metals whose spheres gain most s electrons in r²SCAN. Beside an H, those must also match the metals that hold the electrons in our DFT code. If that leaves no O or no metal, the most changed one is added, which is that within 4 Å whose 1s level the defect moves most, up or down. In, Ga and Zn count as bonded to O within 2.65, 2.35 and 2.5 Å, and to H within 2.45, 2.2 and 2.25, and H to O within 1.3.", "film's_making": "The film is modelled by 8 cubic, periodic and stoichiometric cells of 168 atoms, with no surface and no hydrogen of their own. A learned potential cooled each from a melt, at 10 K/ps from 1,900 to 700 K, at no pressure. r²SCAN relaxed the cells to zero pressure, though a cube keeps a shear stress of about 1 GPa, and aged them: it put a vacancy (neutral, and +2) or a proton at each O, or a hydride beside each metal atom, relaxed, undid that and relaxed again, and kept any form that was over 0.04 eV lower with no O–O or metal–metal bond. A wider search can still find lower ones. A sputtered or ALD film isn't made so, and its structure may differ.", "known_errors": "An initial-state shift can have the wrong sign beside a defect: in our first 450 or so defects, r²SCAN's hole added 0.4 to 1.0 eV at a hydroxyl, and took 0.3 to 1.0 eV from a metal with trapped electrons, 0.2 ± 0.1 from a hydride's metal and 0.1 ± 0.2 from an O beside a vacancy. Beside a charged defect that was alone, with no free carriers, the shifts would be roughly 0.2 eV higher for each positive charge and lower for each negative one, which can be 100% of them, and that isn't added. The few drawn atoms leave the zero of the shifts with a hole unsure by about 0.04 eV, or 8% of a shift of 0.5 eV. In five defects' cells, a cutoff of 600 eV or four k-points moved r²SCAN's shifts by at most 0.01 eV, or 2% of their mean size. Between gases, such shifts were within about 5% of those of PySCF with all electrons, though each metal had only two or three gases. No larger cell was tried, and no second code has repeated a film.", "lab_check": "Against hydroxyls' measured O 1s shifts in eight crystalline hydroxides and oxyhydroxides, r²SCAN's were 14% (0.16 eV) off on average, mostly too small, which passes our bar of 25%. LAK's and HSE06's were 12% off. In amorphous InGaZnO₄, ZnGa₂O₄ and ZnAl₂O₄, seven separations of O 1s from a metal's line, less the same in that metal's own oxide, were 92% (0.23 eV) off in r²SCAN, which misses that bar, though the sources themselves scatter by 0.1 to 0.3 eV. The shifts of metal–metal bonds in GaSe and InSe had the right sign and were 33% too small, but are too few for a test. No shift at a vacancy or a hydride was checked.", "series": "XPS shifts: oxygen vacancies in amorphous InGaZnO₄", "cell": {"name": "cell 6, site 132", "atoms_with_no_defect": "In24 Ga24 Zn24 O96", "side_Å": 12.75, "film's_density_g/cm³": 5.84}, "charge": "0", "metals_about_the_vacant_site_in_the_perfect_film": "GaZn3", "atoms_within_4_Å_of_the_defect_or_described_below,_by_their_numbers_in_this_cell,_xyz_in_Å": "the vacant site: 0.00 0.00 0.00; Zn 63: -0.04 0.56 -1.57; Zn 71: -1.51 -0.88 -0.14; Ga 45: -0.64 1.51 0.80; Zn 55: 1.68 -1.81 0.94; O 112: -1.14 0.91 2.50; O 86: 1.64 1.31 2.06; O 132: -0.08 -0.90 -2.83; O 150: 0.25 3.08 0.20; O 98: 0.72 -1.58 2.57; O 75: -2.43 1.97 0.23; O 81: 1.24 1.97 -2.17; O 134: -1.44 -2.66 -1.05; O 117: -1.54 1.75 -2.28; O 93: 1.47 -2.81 -0.77; In 19: -1.39 -1.20 2.88; O 72: -2.72 -1.60 1.32; O 137: 3.32 -0.65 0.72; O 125: -3.20 -0.46 -1.22; Ga 34: 3.19 1.21 1.07; Ga 41: -3.11 1.38 -1.38; Zn 70: 2.92 0.92 -2.22; In 20: 1.65 -1.98 -2.90; O 76: 3.35 1.95 -0.61; Zn 54: 1.79 -0.15 3.50", "atoms": [{"line": "O 1s of atom 86", "is": "the most changed O within 4 Å", "neighbours_(and_how_many_O_each_metal_has)": "Ga at 1.84 Å (4 O), Zn at 1.93 Å (4 O), Zn at 2.05 Å (4 O)", "from_the_defect_Å": 2.95, "in_the_perfect_film": "Ga at 1.87 Å (4 O), Zn at 1.96 Å (4 O), Zn at 2.14 Å (4 O), Ga at 2.24 Å (5 O)", "moved_from_there_Å": 0.1, "initial-state_shift_in_r²SCAN_eV": -0.17, "of_which_the_change_from_the_perfect_film_eV": -0.34, "shift_with_the_hole_eV": {"r²SCAN": -0.22, "LAK": -0.22, "HSE06": -0.26}}, {"line": "Ga 2p of atom 45", "is": "a metal with a share of the trapped electrons", "neighbours": "O at 1.87, 1.90 and 1.93 Å; nearest metal Zn at 2.62 Å", "from_the_defect_Å": 1.82, "in_the_perfect_film": "O at 1.86, 1.88, 1.92, 2.00 and 2.24 Å; nearest metal Zn at 3.06 Å", "moved_from_there_Å": 0.32, "s_electrons_gained_in_r²SCAN": 0.07, "initial-state_shift_in_r²SCAN_eV": 0.25, "of_which_the_change_from_the_perfect_film_eV": 0.15, "shift_with_the_hole_eV": {"r²SCAN": -0.22, "LAK": -0.24, "HSE06": -0.24}}, {"line": "Zn 2p of atom 71", "is": "a metal with a share of the trapped electrons", "neighbours": "O at 2.00, 2.02 and 2.05 Å; nearest metal Zn at 2.51 Å", "from_the_defect_Å": 1.75, "in_the_perfect_film": "O at 1.94, 1.99, 1.99 and 1.99 Å; nearest metal Zn at 2.93 Å", "moved_from_there_Å": 0.19, "s_electrons_gained_in_r²SCAN": 0.05, "initial-state_shift_in_r²SCAN_eV": 0.89, "of_which_the_change_from_the_perfect_film_eV": 0.7, "shift_with_the_hole_eV": {"r²SCAN": 0.18, "LAK": 0.17, "HSE06": 0.16}}], "other_atoms_within_4_Å": {"columns": "the atom (and its neighbours), its distance from the defect in Å, its initial-state shift in r²SCAN, and the change in that from the perfect film, in eV", "rows": ["Zn 63 (3 O, was 4 O) 1.66 0.87 0.72", "Zn 55 (4 O) 2.64 0.51 0.31", "O 112 (InGa2) 2.89 -0.28 0.01", "O 132 (In2Zn) 2.97 -0.35 0.00", "O 150 (In2Ga2) 3.10 -0.14 -0.06", "O 98 (InZn3) 3.10 0.20 0.11", "O 75 (Ga2Zn) 3.14 -0.53 0.01", "O 81 (GaZn3, was InGaZn3) 3.18 0.14 -0.07", "O 134 (In2GaZn) 3.21 -0.32 0.01", "O 117 (In2GaZn) 3.26 0.22 -0.16", "O 93 (In2GaZn) 3.27 0.58 0.07", "In 19 (5 O) 3.41 -0.15 -0.01", "O 72 (In3Zn) 3.42 -0.01 -0.04", "O 137 (InGaZn2) 3.46 0.75 0.04", "O 125 (In2GaZn) 3.46 0.04 -0.07", "Ga 34 (4 O) 3.58 0.09 -0.12", "Ga 41 (4 O) 3.67 -0.20 -0.11", "Zn 70 (4 O) 3.78 0.35 -0.09", "In 20 (5 O) 3.88 0.35 0.04", "O 76 (Ga2Zn) 3.92 0.08 -0.02", "Zn 54 (4 O) 3.93 -0.45 -0.14"]}, "initial-state_shifts_in_r²SCAN_of_the_cell's_95_O": {"mean_change_from_the_perfect_film_of_the_14_within_4_Å_eV": -0.04, "greatest_eV": {"here": 0.81, "at_the_same_sites_in_the_perfect_film": 0.78}, "number_over_+0.8_eV": {"here": 1, "at_the_same_sites_in_the_perfect_film": 0}}, "mean_seconds_for_one_hole_on_16_vCPUs,_with_the_last_two_starting_from_r²SCAN's_orbitals": {"the start in PBEsol": 292, "r²SCAN": 468, "LAK": 503, "HSE06": 2614}, "run_times": ["r²SCAN ground state, with core levels and field gradients, in VASP, 2 runs (167 to 168 atoms): 497 to 971 s each on 16 vCPUs (AMD EPYC, Intel Xeon).", "single points with a core hole in r²SCAN, then LAK, then HSE06, in VASP, 3 runs (167 atoms): 3,461 to 4,171 s each on 16 vCPUs (AMD EPYC, Intel Xeon).", "LAK ground state, with core levels and field gradients, in VASP (167 atoms): 997 s on 16 vCPUs (AMD EPYC).", "HSE06 ground state, with core levels and field gradients, in VASP (167 atoms): 3,092 s on 16 vCPUs (Intel Xeon)."]}